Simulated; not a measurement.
{"formula": "Pt2Ge3", "space_group": "Pnma", "property": "Seebeck coefficient against doping and temperature", "of": {"carriers": "holes"}, "method": {"name": "Boltzmann equation at a constant relaxation time, on r²SCAN's bands with spin–orbit coupling", "program": "Our DFT code and BoltzTraP2 26.3.1", "known_error": "In our tests on six undoped semimetals at 300 K, it had the wrong sign in four, and missed the measured coefficients by 9 to 177 μV/K. In later tests with our DFT code on ScAs and WSi₂, whose bands overlap by over 1 eV, it had the right signs, and missed their small coefficients by up to 7 μV/K. Our only test on a doped crystal whose bands overlap by over 0.1 eV in r²SCAN was Cu₃SbSe₄, which is really a semiconductor, and there it missed measured coefficients by up to 340 μV/K. Our checks add no k-points between the lines that a note describes, so a value can occasionally be off by several times what they show, above all where many bands cross near an edge, as in a supercell."}, "notes": ["Each mass is that of one parabolic band with as many holes and the same conductivity or Seebeck coefficient. Those are of the holes alone, and count the undoped crystal's own among them.", "The values without an axis are for grains of all orientations side by side.", "While one sign of carrier conducts, the coefficient depends on how the relaxation time changes with energy, and not on its length. The second set of values has scattering in proportion to the density of states, which in doped crystals missed measurements by more, nearly always falling short, and sometimes had the wrong sign. Among undoped semimetals it had the measured sign in CoSi, NbP, NbAs, TaAs and ScAs, but on r²SCAN's bands not in Fe₂VAl.", "Doping only moves the Fermi level in the static crystal's bands, which is crude at 10²¹ per cm³. Phonon drag and polarons are left out, and whether the crystal can be so doped or so heated isn't calculated."], "caution": "Some of these results are doubtful; see the notes after them.", "values": {"net_doping_per_cm3": [1e+18, 1e+19, 1e+20, 1e+21], "seebeck_coefficient_microvolt_per_K": {"300 K": [-3, -3, -3, -1], "600 K": [-5, -5, -4, -3], "900 K": [-5, -5, -5, -4]}, "seebeck_coefficient_with_scattering_by_density_of_states_microvolt_per_K": {"300 K": [-11, -11, -11, -8], "600 K": [-15, -15, -16, -17], "900 K": [-18, -18, -18, -23]}, "seebeck_coefficient_by_axis_microvolt_per_K": {"a": {"300 K": [9, 9, 9, 11], "600 K": [14, 14, 15, 19], "900 K": [17, 17, 18, 22]}, "b": {"300 K": [-5, -5, -5, -4], "600 K": [-8, -8, -8, -7], "900 K": [-10, -10, -10, -9]}, "c": {"300 K": [-2, -2, -2, -1], "600 K": [-3, -3, -3, -3], "900 K": [-1, -1, -1, -2]}}, "conductivity_over_relaxation_time_1e18_per_ohm_m_s": {"300 K": [270, 270, 270, 270], "600 K": [270, 270, 270, 270], "900 K": [280, 280, 270, 270]}, "conductivity_over_relaxation_time_by_axis_1e18_per_ohm_m_s": {"a": {"300 K": [65, 65, 65, 72], "600 K": [66, 66, 67, 73], "900 K": [68, 68, 69, 74]}, "b": {"300 K": [460, 460, 460, 440], "600 K": [460, 460, 460, 450], "900 K": [470, 470, 470, 450]}, "c": {"300 K": [290, 290, 290, 290], "600 K": [290, 290, 290, 290], "900 K": [290, 290, 290, 290]}}, "undoped_seebeck_coefficient_microvolt_per_K": {"300 K": -3, "600 K": -5, "900 K": -5}, "undoped_seebeck_coefficient_with_scattering_by_density_of_states_microvolt_per_K": {"300 K": -11, "600 K": -15, "900 K": -18}, "undoped_seebeck_coefficient_by_axis_microvolt_per_K": {"a": {"300 K": 9, "600 K": 14, "900 K": 17}, "b": {"300 K": -5, "600 K": -8, "900 K": -10}, "c": {"300 K": -2, "600 K": -3, "900 K": -1}}, "undoped_conductivity_over_relaxation_time_1e18_per_ohm_m_s": {"300 K": 270, "600 K": 270, "900 K": 280}, "undoped_conductivity_over_relaxation_time_by_axis_1e18_per_ohm_m_s": {"a": {"300 K": 65, "600 K": 66, "900 K": 68}, "b": {"300 K": 460, "600 K": 460, "900 K": 470}, "c": {"300 K": 290, "600 K": 290, "900 K": 290}}, "undoped_carriers_of_each_sign_per_cm3": {"300 K": 5e+21, "600 K": 5e+21, "900 K": 5.1e+21}, "fermi_level_below_the_valence_band_top_eV": {"300 K": [1.49, 1.49, 1.5, 1.57], "600 K": [1.49, 1.49, 1.49, 1.56], "900 K": [1.48, 1.48, 1.49, 1.56]}, "conductivity_mass_in_electron_masses": {"300 K": [1.9, 1.9, 1.9, 1.8], "600 K": [1.9, 1.9, 1.8, 1.8], "900 K": [1.8, 1.8, 1.8, 1.8]}, "seebeck_mass_in_electron_masses": {"300 K": [1.1, 1.1, 1.2, 1.5], "600 K": [1.0, 1.0, 1.1, 1.3], "900 K": [0.96, 0.97, 0.99, 1.2]}, "overlap_of_these_bands_eV": 2.62}, "structure": {"cell": {"a": 16.414, "b": 3.452, "c": 6.212}, "sites": [["Pt", "4c", 0.0067, 0.25, 0.1964], ["Pt", "4c", 0.3295, 0.25, 0.2077], ["Ge", "4c", 0.0707, 0.25, 0.5621], ["Ge", "4c", 0.2682, 0.25, 0.8401], ["Ge", "4c", 0.3883, 0.25, 0.5885]], "relaxed_in": "r²SCAN", "starting_structure": "a calculated one from the Materials Project"}, "ground_state": {"method": "r²SCAN", "program": "our DFT code", "energy_above_hull_meV_per_atom": 0, "magnetic_order": "none"}, "notes_on_the_results": {"notes": ["The undoped crystal's own electrons and holes change the coefficient by 10 μV/K or more up to 10²¹ per cm³ at 300 K, up to 10²¹ at 600 K and up to 10²¹ at 900 K, and the second set's often at heavier doping and lower temperature too. Those values, of which some even have their sign reversed, hang on the overlap, and on giving electrons and holes the same relaxation time.", "The bands have an overlap of 2.62 eV, against an overlap of 2.62 eV without spin–orbit coupling. A narrow gap or an overlap can change much with the method, and these results with it.", "The sums count the calculated bands' states within 1.2 eV of the band edges, with BoltzTraP2's limit on the Fermi function's argument (fd._FD_XMAX) set to 60. For the second set, our script finds the mean squared velocity at each energy in bins of 0.005 meV, on up to eight randomly shifted k-meshes.", "BoltzTraP2 interpolated the bands from 2,269 k-points that symmetry leaves distinct, and misses further points in and around the overlap by about 4 meV. The crystal's lattice planes lie up to 16.4 Å apart, so each k-point near a band edge was put on a line of 16 across the zone, at right angles to those planes. As a check, the sums were repeated with lines of half as many, and with a Fourier series that is smoother from one line to the next, and on a coarser mesh of the interpolated bands, each time with other random shifts. That changes the given tables of Seebeck coefficients and conductivities by 3% or less, with a coefficient's size taken as at least 86 μV/K and at most 500.", "If the real crystal has a gap, even HSE06 may leave it too narrow or closed, since the structure was relaxed without one, which can move the bonds that set it.", "The undoped values hang on the overlap, and the coefficient above all on the assumption that electrons and holes have the same relaxation time.", "No doping that was calculated gives the coefficient the carriers' own sign, so they have no power factor.", "The remaining notes are on the crystal's structure and ground state.", "An estimate puts this formula's other structure higher. It rests on a stored DFT result in ABINIT's r²SCAN, shifted by a fit to the scale of our DFT code's r²SCAN. Only the shift depends on a structure that a learned potential relaxed."]}, "run_times": {"this_property": ["Our DFT code, r²SCAN+SOC single point with band energies, 20 runs (20 atoms, 160 k-points): from 87 s (bands at 30 k-points) to 8.1 min (bands at 124 k-points) on 16 vCPUs, summing to 78 min.", "BoltzTraP2, band interpolation and Boltzmann transport, 4 runs (20 atoms, 28 bands): from 65 s (1,748 irreducible k-points) to 2.5 min (2,269 irreducible k-points) on 4 vCPUs (AMD EPYC), summing to 6.8 min.", "Together these used 21 vCPU-hours."]}}